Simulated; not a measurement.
{"formula": "Ca2Mg3Cu2Ga", "space_group": "Cm", "property": "Bader charges", "method": {"name": "r²SCAN, with Bader's analysis of the density", "program": "our DFT code", "known_error": "In our tests on over 100 crystals, our DFT code's and VASP's mean charges of an element differed by 0.01 e in the median, and by about 0.3 e at most, in perchlorates, where our DFT code's match a calculation with all the electrons."}, "notes": ["Sites are numbered by element in the order of the structure's list, and are given only where an element's atoms differ by 0.05 e or more.", "A Bader charge is not an oxidation state: in a salt it's usually smaller, and in an alloy it also counts how the atoms share the space.", "Our own script averages the atoms' charges, and gives any maximum of the density on a bond between two like atoms of a non-metal or metalloid to those atoms.", "Electrons between the atoms, as in an electride, count as an atom's unless the density has a maximum there."], "values": {"mean_charges_e": {"Ca": 1.29, "Mg": 1.03, "Cu": -1.84, "Ga": -2.0}, "charges_of_unlike_sites_e": {"Mg1": 1.37, "Mg2": 0.46, "Mg3": 1.27, "Cu1": -2.33, "Cu2": -1.35}, "mean_basin_volumes_Å3": {"Ca": 16.1, "Mg": 12.9, "Cu": 30.7, "Ga": 42.4}}, "structure": {"cell": {"a": 14.249, "b": 4.47, "c": 5.558, "beta": 99.08}, "sites": [["Ca", "2a", 0, 0, 0], ["Ca", "2a", 0.1739, 0, 0.6004], ["Mg", "2a", 0.2913, 0, 0.145], ["Mg", "2a", 0.5014, 0, 0.4633], ["Mg", "2a", 0.8531, 0, 0.4761], ["Cu", "2a", 0.3684, 0, 0.7505], ["Cu", "2a", 0.7946, 0, 0.9013], ["Ga", "2a", 0.6607, 0, 0.1383]], "relaxed_in": "r²SCAN", "starting_structure": "a calculated one from the Open Quantum Materials Database"}, "ground_state": {"method": "r²SCAN", "program": "our DFT code", "energy_above_hull_meV_per_atom": 85, "magnetic_order": "none"}, "run_times": {"this_property": ["Our DFT code, r²SCAN single point with Bader charges (8 atoms, 540 k-points): 32 s on 16 vCPUs (Intel Xeon)."]}}